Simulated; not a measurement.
{"formula": "CaGa2Al2", "space_group": "I4/mmm", "property": "surface energy and work function", "of": {"face": "(0 0 1)", "termination": "half a plane of Ca, with Ga at 1.23 Å beneath it as cut"}, "method": {"name": "r²SCAN on a slab", "program": "dft", "known_error": "In our r²SCAN tests, work functions were 0.2 eV too low on average and up to 0.7 (37 faces of 16 crystals), and five elements' mean surface energies within 21% of measurement; compounds' are untested."}, "notes": ["The surface stress is rough: in our test on one face of a metal, it went from 0.8 to 1.9 N/m with the mesh and the thickness.", "The cut leaves half of one plane on each side, and a face that ends in a whole plane can have very different values.", "The cut breaks 22.3 Ca–Al (3.47 Å), 22.3 Ca–Ga (3.24 Å) and 5.6 Ga–Ga (2.47 Å) bonds per nm², for the two new faces together.", "The slab is bare and stoichiometric. A learned potential (PET-OMat) chose its cut and starting positions, from which r²SCAN relaxed it. A reconstruction may have been missed, and no other thickness was tried."], "values": {"surface_energy_J_per_m2": 0.89, "work_function_eV": 3.32, "tensile_surface_stress_averaged_over_directions_N_per_m": 2.8, "outer_atoms_move_out_from_slab_middle_A": {"Ca": -0.14}}, "structure": {"cell": {"a": 4.238, "c": 10.969}, "sites": [["Ca", "2a", 0, 0, 0], ["Ga", "4e", 0, 0, 0.3874], ["Al", "4d", 0, 0.5, 0.25]], "relaxed_in": "r²SCAN", "starting_structure": "a measured one from the Crystallography Open Database", "slab": {"atoms": 30, "thickness_A": 16.5, "surface_cell": {"a": 4.24, "b": 8.48, "gamma": 90.0}}}, "ground_state": {"method": "r²SCAN", "program": "dft", "energy_above_hull_meV_per_atom": 0, "magnetic_order": "none"}, "run_times": {"this_property": ["The learned potential PET-OMat, first guess at the structure, which DFT may not use (5 atoms): 7 s on 4 vCPUs (AMD EPYC).", "The learned potential PET-OMat, screening and relaxations of candidate slabs, 3 runs (at most 112 atoms): from 28 s (1 face) to 2.4 min (12 faces) on 16 vCPUs, summing to 3.4 min.", "r²SCAN relaxation in a fixed cell, 4 runs (cell with vacuum): from 25 s (30 atoms, 45 k-points, 4 steps) to 57 s (30 atoms, 42 k-points, 5 steps) on 16 vCPUs, summing to 2.7 min.", "r²SCAN single point, 6 runs: from 14 s (10 atoms, 1,105 k-points) to 36 s (40 atoms, 65 k-points, cell with vacuum) on 16 vCPUs (AMD EPYC), summing to 2.8 min.", "r²SCAN single point, 2 runs (5 atoms): 35 s (2,873 k-points) and 39 s (2,250 k-points) on 4 vCPUs (AMD EPYC).", "Together these used 2.5 vCPU-hours.", "These runs were for 4 cuts of its faces together."]}}